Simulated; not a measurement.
{"material": "perovskite BaZrO₃ with 1 In for Zr and 1 Nb for Zr in 8 formula units, in the lowest arrangement found, stress-free", "wanted": "its permittivity, soft modes and gap, as a capacitor's dielectric", "series": ["perovskite BaMO₃ with 1 In for M and 1 Nb for M in 8 formula units, in the lowest arrangement found, stress-free: M changes", "perovskite BaZrO₃ with 1 M for Zr and 1 Nb for Zr in 8 formula units, in the lowest arrangement found, stress-free: M changes", "perovskite BaZrO₃ with 1 In for Zr and 1 M for Zr in 8 formula units, in the lowest arrangement found, stress-free: M changes", "perovskite BaZrO₃ with 1 In for Zr in 8 formula units, made neutral, in the lowest arrangement found, stress-free: what makes it neutral changes", "perovskite AZrO₃ with 1 In for Zr and 1 Nb for Zr in 8 formula units, in the lowest arrangement found, stress-free: A changes"], "method": "Plane-wave PAW DFT in VASP 6.6.1 (a patched build, r10), at 0 K and without spin, in a neutral periodic cell, Ba₈Zr₆InNbO₂₄. It has a cutoff of 600 eV, mostly the GW potentials, a correction for Pulay stress, and 8 k-points, moved a quarter of a step off Γ. The learned potential PET-MAD relaxed all 3 distinct arrangements of the added and missing atoms. It then searched for distortions from 40 shaken starts, and PBEsol relaxed its lowest 3 minima and went on from the lowest. As the cell repeats, its added Nb and In atoms form endless rows of sites under 4 Å apart. Each functional relaxed the atoms and the lattice itself, and went on downhill wherever a vibration at Γ was unstable, alone or with a strain, whose stiffness was taken from the learned potential. So only distortions with this cell's period were tried. Force constants are by central differences: along all 117 directions in PBEsol, and along the soft and polar ones (22 in r²SCAN+rVV10 and 23 in the LDA) in the others, with PBEsol's between the rest. Optical permittivities and Born charges are by perturbation theory, which VASP doesn't have for meta-GGAs. So each permittivity that is labelled r²SCAN+rVV10 has that functional's structure and forces, but PBEsol's optical part and Born charges on that structure. For fields of 1 MV/cm, the atoms are relaxed at fixed strain under the field's forces on their zero-field Born charges, with the symmetry that the field leaves. Gaps are on a finer mesh through Γ. A hybrid's is for the r²SCAN+rVV10 structure, as PBEsol's gap there plus the hybrid's change from it on a coarse mesh. The dielectric-dependent hybrid is PBE0 with its share of exact exchange set to 1 over PBEsol's mean optical permittivity there.", "definitions": "Permittivities are relative and at fixed strain, for one domain with classical ions at 0 K, and have no part from moving walls, hopping defects or carriers. a, b and c are the conventional axes of the ideal perovskite structure, as this cell deforms them. Where it shears them, values along a, b and c are along the three perpendicular directions that lie nearest to them. A mean is a third of the trace. A numerical range is for every force constant being 0.1 eV/Å² stiffer or softer, and a permittivity is given as over a value where a direction that carries a dipole is too flat to resolve. The permittivity between two fields is the change in electric displacement over the change in field, each applied to the relaxed cell. An axis's soft mode is the lowest transverse vibration that gives at least a tenth of the ions' permittivity along it, or else the one that gives most. Where several give about a tenth, a slight change in the forces can change which that is. A negative frequency is an imaginary one. A polar distortion is one that allows a polarisation which the ions on their ideal sites wouldn't, and may be only a dopant's off-centring. Shifts are from the nearest ideal sites, less the anions' mean shift. Their polarisation has no part from the electrons, and includes that of the atoms that move around a dopant or vacancy, which isn't ferroelectricity. Space groups hold within 0.012 Å, and coordinations are Hoppe's effective ones. A cell's framework is the bonds of the cations on Zr's sites, up to 1.3 times each one's mean length. The cell counts as its phase while it keeps most of the ideal framework's bonds, gains few others, and keeps roughly its shape, so it may be tilted, distorted, or rebuilt around a dopant.", "known_errors": ["Against measurements, where the first method is judged by marks that were set beforehand. In these checks alone, a cell with any polar distortion counts as having a 1/ε of 0, since none of the measured crystals is ferroelectric.", "1/ε of zirconates, hafnates, scandates and like perovskites at room temperature, in r²SCAN+rVV10, PBEsol and the LDA: 22 values are off by a mean 10%, 13% and 11%, or with signs −2.5%, −8% and −2.3% (mark 20%). That passes.", "1/ε between undoped oxides or their axes, in r²SCAN+rVV10, PBEsol and the LDA: 20 changes are off by 23%, 24% and 26% of their mean size (mark 50%); the sign is right in 20, 20 and 20 of 20 (mark 80%). That passes. Scored again afterwards, with each polar cell's own permittivity: 20 changes are off by 24%, 26% and 26% of their mean size; the sign is right in 20, 19 and 20 of 20.", "1/ε with doping or alloying, in rutile, perovskites and MgO, where Al in rutile has only a sign, in r²SCAN+rVV10, PBEsol and the LDA: 7 changes are off by 132%, 122% and 136% of their mean size (mark 50%); the sign is right in 8, 5 and 7 of 10 (mark 80%). That misses. Scored again afterwards, with each polar cell's own permittivity: 7 changes are off by 62%, 72% and 63% of their mean size; the sign is right in 8, 6 and 7 of 10.", "The permittivity in a field has no check against measurements for such oxides.", "Undoped oxides' soft modes at room temperature, in r²SCAN+rVV10, PBEsol and the LDA: 11 values are off by a mean 17%, 27% and 15%, or with signs −14%, −27% and −9% (mark 15%). That misses.", "Undoped oxides' lattice constants at room temperature, in r²SCAN+rVV10, PBEsol and the LDA: 12 values are off by a mean 0.2%, 0.3% and 1.2%, or with signs −0.2%, −0.3% and −1.2% (mark 0.5%). That passes.", "Undoped oxides' optical permittivity, which for the first method is PBEsol's on its structure, in r²SCAN+rVV10, PBEsol and the LDA: 7 values are off by a mean 15%, 16% and 15%, or with signs 15%, 16% and 15% (mark 10%). That misses.", "Undoped oxides' gaps, mostly optical ones, in HSE06, the dielectric-dependent hybrid, r²SCAN+rVV10, PBEsol and the LDA: 18 values are off by a mean 8%, 6%, 29%, 42% and 40%, or with signs −2.6%, 3.0%, −29%, −42% and −40% (mark 10%); 11 changes are off by 38%, 20%, 38%, 48% and 43% of their mean size (mark 50%); the sign is right in 10, 11, 10, 9 and 10 of 11 (mark 80%). That passes.", "A ferroelectric cell's permittivity is that of one frozen domain. So a dopant or strain that makes it more polar can lower it here, and yet raise it at room temperature, by bringing the Curie point nearer. No such permittivity has a check against measurements.", "A finer k-mesh moved a soft mode's force constant by up to 0.1 eV/Å² in rutile, anatase and SrTiO₃, which is about 3% of a permittivity of 100, and 30% of one of 1,000. Equivalent axes can differ by as much. Four cases were repeated whole on finer meshes, which moved their gaps by under 1%.", "In the first 63 repeats in Quantum ESPRESSO, with other potentials, PBEsol's 1/ε differed by a median 3%. Soft crystals differed more: KTaO₃'s permittivity was about 330 here and 2,500 there, and BaO's 109 and 75.", "A doped cell is one arrangement, and not an average over them. So the arrangement, and the cell's shape, can decide the sign of a change, and of a trend with the share.", "The learned potential slightly favours polar forms. Of the first 135 cells that were searched again from another seed, two ended lower, by 1 and 4 meV per formula unit. "], "doubts": ["Some of these results are doubtful; see the notes after them."], "static_permittivity_along_a_b_c": {"r²SCAN+rVV10": [70.3, 44.5, 71.1]}, "mean_static_permittivity": {"r²SCAN+rVV10": 62.0}, "principal_static_permittivities": {"r²SCAN+rVV10": [44.5, 69.8, 71.6]}, "soft_mode_along_a_b_c_per_cm": {"r²SCAN+rVV10": [93, 113, 93]}, "its_share_of_the_ions'_permittivity": {"r²SCAN+rVV10": [0.3, 0.45, 0.28]}, "gap_eV": {"r²SCAN+rVV10": 2.95, "HSE06": 3.97, "dielectric-dependent hybrid": 4.28}, "dielectric-dependent_hybrid's_share_of_exact_exchange": 0.201, "space_group": {"r²SCAN+rVV10": "P-1", "PBEsol": "P-1", "LDA": "P-1"}, "a_b_c_A": {"r²SCAN+rVV10": [4.18, 4.19, 4.179]}, "angles_deg": {"r²SCAN+rVV10": [90.0, 90.0, 90.0]}, "volume_per_formula_unit_A3": {"r²SCAN+rVV10": 73.19}, "mean_polar_shift_of_Zr_along_a_b_c_A": {"r²SCAN+rVV10": [0.0, 0.0, 0.0]}, "mean_angle_at_the_anions_that_join_octahedra_deg": {"r²SCAN+rVV10": 178.2}, "what_explains_them_in_r²SCAN+rVV10": {"by_element": {"Ba": {"mean_bond_A": 2.956, "shortest_bond_A": 2.902, "coordination": 11.9, "largest_shift_A": 0.04}, "Zr": {"mean_bond_A": 2.094, "shortest_bond_A": 2.058, "coordination": 6.0, "largest_shift_A": 0.0}, "Nb": {"mean_bond_A": 2.001, "shortest_bond_A": 1.96, "coordination": 6.0, "largest_shift_A": 0.0}, "In": {"mean_bond_A": 2.151, "shortest_bond_A": 2.121, "coordination": 5.9, "largest_shift_A": 0.0}, "O": {"largest_shift_A": 0.14}}, "framework's_bonds": {"ideal": 48, "lost": 0, "new": 0}, "valence_edge": {"over_the_mean_potential_at_the_oxygen_cores_eV": 121.96, "elements'_shares": {"O": 0.87, "In": 0.1}}, "conduction_edge": {"over_the_mean_potential_at_the_oxygen_cores_eV": 124.91, "elements'_shares": {"Nb": 0.52, "O": 0.09}}}, "changes": {"from": "perovskite BaZrO₃, stress-free", "1000 over the mean static permittivity": {"r²SCAN+rVV10": -4.5, "methods_agree_on_the_sign": "yes"}, "the permittivity between fields of ±1 MV/cm along the most polarisable axis": {"r²SCAN+rVV10": 15.8, "methods_agree_on_the_sign": "yes"}, "the gap, in eV": {"r²SCAN+rVV10": -0.79, "HSE06": -0.78, "dielectric-dependent hybrid": -0.79, "methods_agree_on_the_sign": "yes"}}, "r²SCAN+rVV10_structure": {"cell_A": [[8.36, 0.0, 0.0], [0.0, 8.381, 0.0], [0.0, 0.0, 8.358]], "fractional_positions": {"Ba": "0.0017 0.9957 0.9983; 0.0018 0.9956 0.5016; 0.0018 0.5045 0.9983; 0.0017 0.5043 0.5017; 0.4983 0.9957 0.9983; 0.4982 0.9955 0.5017; 0.4982 0.5044 0.9984; 0.4983 0.5043 0.5017", "Zr": "0.2500 0.2500 0.2500; 0.2500 0.7500 0.2500; 0.7500 0.2500 0.2500; 0.7500 0.2500 0.7500; 0.7500 0.7500 0.2500; 0.7500 0.7500 0.7500", "Nb": "0.2500 0.2500 0.7500", "In": "0.2500 0.7500 0.7500", "O": "0.2500 0.2532 0.9924; 0.0013 0.2482 0.2501; 0.2517 0.0021 0.2466; 0.2500 0.2468 0.5076; 0.0076 0.2509 0.7500; 0.2491 0.0162 0.7533; 0.2501 0.7465 0.0038; 0.9995 0.7517 0.2499; 0.2483 0.4979 0.2534; 0.2499 0.7535 0.4962; 0.9962 0.7490 0.7501; 0.2509 0.4838 0.7467; 0.7500 0.2433 0.9987; 0.4987 0.2518 0.2499; 0.7482 0.0004 0.2567; 0.7500 0.2567 0.5013; 0.4924 0.2491 0.7500; 0.7509 0.0021 0.7435; 0.7499 0.7566 0.0005; 0.5005 0.7483 0.2501; 0.7518 0.4996 0.2433; 0.7501 0.7434 0.4995; 0.5038 0.7510 0.7499; 0.7491 0.4979 0.7565"}}, "notes_on_the_results": {"doubts": ["In r²SCAN+rVV10, PBEsol and the LDA a vibration is so flat that the space group, and the directions of any tilts or polarisation, aren't settled."]}, "run_times": ["a search with the learned potential PET-MAD (40 atoms): 189 s on 16 vCPUs (Intel Xeon).", "PBEsol relaxation in VASP, 5 runs (40 atoms): 297 to 1,218 s each on 32 vCPUs (AMD EPYC, Intel Xeon).", "PBEsol forces on displaced atoms in VASP, 8 runs (40 atoms): 1,402 to 3,394 s each on 32 vCPUs (AMD EPYC, Intel Xeon).", "r²SCAN+rVV10 relaxation in VASP, 3 runs (40 atoms): 1,054 to 3,166 s each on 32 vCPUs (AMD EPYC, Intel Xeon).", "PBEsol permittivity and Born charges by perturbation theory in VASP, 2 runs (40 atoms): 2,700 to 4,131 s each on 32 vCPUs (Intel Xeon).", "r²SCAN+rVV10 forces on displaced atoms in VASP, 6 runs (40 atoms): 1,512 to 2,565 s each on 32 vCPUs (AMD EPYC, Intel Xeon).", "r²SCAN+rVV10 relaxation under constant forces in VASP, 2 runs (40 atoms): 741 to 1,934 s each on 32 vCPUs (Intel Xeon).", "r²SCAN+rVV10 levels on a fine mesh in VASP (40 atoms): 1,577 s on 32 vCPUs (Intel Xeon).", "PBEsol relaxation under constant forces in VASP, 2 runs (40 atoms): 1,065 to 1,209 s each on 32 vCPUs (AMD EPYC, Intel Xeon).", "PBEsol levels on a fine mesh in VASP, 2 runs (40 atoms): 760 to 808 s each on 32 vCPUs (Intel Xeon).", "LDA relaxation in VASP (40 atoms): 631 s on 32 vCPUs (AMD EPYC).", "LDA forces on displaced atoms in VASP, 4 runs (40 atoms): 409 to 2,008 s each on 32 vCPUs (AMD EPYC).", "LDA permittivity and Born charges by perturbation theory in VASP (40 atoms): 3,528 s on 32 vCPUs (Intel Xeon).", "LDA relaxation under constant forces in VASP (40 atoms): 828 s on 32 vCPUs (AMD EPYC).", "LDA levels on a fine mesh in VASP (40 atoms): 813 s on 32 vCPUs (Intel Xeon).", "HSE06 single point in VASP (40 atoms): 1,008 s on 32 vCPUs (AMD EPYC).", "dielectric-dependent hybrid single point in VASP (40 atoms): 799 s on 32 vCPUs (Intel Xeon)."]}